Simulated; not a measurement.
{"formula": "SrPtSnGe2", "space_group": "I4mm", "property": "Bader charges", "method": {"name": "r²SCAN, with Bader's analysis of the density", "program": "our DFT code", "known_error": "In our tests on over 100 crystals, our DFT code's and VASP's mean charges of an element differed by 0.01 e in the median, and by about 0.3 e at most, in perchlorates, where our DFT code's match a calculation with all the electrons."}, "notes": ["A Bader charge is not an oxidation state: in a salt it's usually smaller, and in an alloy it also counts how the atoms share the space.", "Our own script averages the atoms' charges, and gives any maximum of the density on a bond between two like atoms of a non-metal or metalloid to those atoms.", "Electrons between the atoms, as in an electride, count as an atom's unless the density has a maximum there.", "The values leave out spin–orbit coupling."], "structure": {"cell": {"a": 4.655, "c": 10.412}, "sites": [["Sr", "2a", 0, 0, 0], ["Pt", "2a", 0, 0, 0.3472], ["Sn", "2a", 0, 0, 0.601], ["Ge", "4b", 0, 0.5, 0.2539]], "relaxed_in": "r²SCAN", "starting_structure": "a calculated one from the Open Quantum Materials Database"}, "values": {"mean_charges_e": {"Sr": 1.43, "Pt": -1.19, "Sn": -0.06, "Ge": -0.09}, "mean_basin_volumes_Å3": {"Sr": 19.4, "Pt": 26.1, "Sn": 25.9, "Ge": 20.8}}, "ground_state": {"method": "r²SCAN", "program": "our DFT code", "energy_above_hull_meV_per_atom": 32, "magnetic_order": "none"}, "run_times": {"this_property": ["Our DFT code, r²SCAN single point with Bader charges (5 atoms, 864 k-points): 17 s on 4 vCPUs (AMD EPYC)."]}}